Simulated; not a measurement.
{"material": "amorphous Ho₀.₇Al₀.₃O₁.₅ on GaN", "family": "amorphous insulators on GaN and silicon carbide", "design": {"channel": "GaN", "host": "Ho", "guest": "Al", "share": 0.3, "nitrogen": 0}, "what": "one periodic stack of amorphous Ho₀.₇Al₀.₃O₁.₅ and GaN(0001), with two interfaces", "formula": "Al13Ga120Ho31H18N120O75", "method": "Quenched from the melt with the learned potential PET-MAD, and partly relaxed in r²SCAN (our DFT code) with the channel's inner planes held. The barriers use this stack's line-up, HSE06 edges for the channel, and dielectric-dependent PBE0 edges for the vibrating glass. The channel is two mirrored halves, whose backs are capped with hydrogen and face each other across a gap.", "check_against_measurements": {"summary": "Barriers for holes were compared with 18 photoemission values from three groups, mostly of simple oxides on GaN. A change of insulator within one group's values was 0.63 eV off, against 1.03 eV for predicting no change, but among the metal oxides alone it was hardly better than predicting no change. Barriers for electrons failed the same check (1.6 eV off, no better than no change), and oxynitrides, the interface's own dipole and the other properties are unchecked.", "properties": {"barrier for holes": {"bar": "missed, with an error in a change of 0.63 eV, where 0.5 was allowed and predicting no change gives 1.03", "least_change_taken_as_resolved": "0.65 eV"}}, "failed": {"barrier for electrons": "an error in a change of 1.63 eV, against a bar of 0.50 and 1.60 for predicting no change"}}, "known_limit": "Against 12 measured cases on GaN and SiC, ten of this method's conduction edges were within about 0.8 eV, as often high as low. MgO's was about 3 eV too low, and that of an oxide of Al and Ti 1.5 eV too high. So a change in the barrier for electrons between insulators was no better than predicting none. Where our DFT code holds a lanthanide's 4f shell in the core, it uses pslibrary's PAW files with an added f projector. That projector was set by agreement with VASP, so a repeat in VASP isn't wholly independent.", "caveats": ["The learned potential treated Ho as Y. DFT has Ho with its 4f shell in the core, so the edges leave out any 4f levels.", "By our own rule, a cell is partly crystallised if its cations' strongest Bragg peak is over half a perfect crystal's. Glassy ones have 0.15 to 0.4 of it, and some lie between.", "The hybrid's gaps of these glasses can miss those of real films by about 2 eV either way. Silica's is 9.9 eV against a measured 8.9 (Afanas'ev and Stesmans, 2000), and MgO's barriers on GaN are 2.3 eV for holes and 0.1 for electrons, against a measured 1.2 and 2.8 (Supardan and colleagues, 2019)."], "quench_ps": 13.8, "partly_crystallised": false, "strongest_bragg_peak_of_the_cations": 0.332, "barriers_ev": {"electrons": 1.481, "holes": 1.435}, "r2scan_gap_at_one_k_point_ev": 2.426, "largest_force_left_ev_angstrom": 0.068, "structure_from_learned_potential": {"lattice_angstrom": [[9.567, 5.524, 0.0], [-9.567, 5.524, 0.0], [0.0, 0.0, 46.073]], "sites_fractional": [["Ga", 0.0011, 0.4919, 0.6082], ["Ga", 0.1618, 0.8244, 0.6098], ["Ga", 0.9981, 0.9978, 0.6076], ["Ga", 0.1695, 0.3269, 0.6105], ["Ga", 0.3282, 0.6596, 0.6082], ["Ga", 0.3258, 0.1536, 0.6073], ["Ga", 0.501, 0.5011, 0.6095], ["Ga", 0.6648, 0.8285, 0.6097], ["Ga", 0.4972, 0.9972, 0.6079], ["Ga", 0.6549, 0.3275, 0.6117], ["Ga", 0.8351, 0.662, 0.6102], ["Ga", 0.8292, 0.164, 0.6087], ["N", 0.1648, 0.6615, 0.5944], ["N", 0.3285, 0.9896, 0.5943], ["N", 0.1646, 0.1634, 0.5942], ["N", 0.3327, 0.4967, 0.5953], ["N", 0.4978, 0.8269, 0.5958], ["N", 0.4925, 0.3292, 0.5954], ["N", 0.6691, 0.6654, 0.5958], ["N", 0.8277, 0.995, 0.5953], ["N", 0.6627, 0.1662, 0.5951], ["N", 0.8296, 0.4909, 0.5968], ["N", 0.9974, 0.8292, 0.595], ["N", 0.0013, 0.3254, 0.5953], ["Ga", 0.1667, 0.6666, 0.5524], ["Ga", 0.3324, 0.9983, 0.5523], ["Ga", 0.1666, 0.1671, 0.5523], ["Ga", 0.3332, 0.4993, 0.5528], ["Ga", 0.5, 0.8323, 0.5528], ["Ga", 0.4995, 0.333, 0.553], ["Ga", 0.6674, 0.6667, 0.5531], ["Ga", 0.8324, 0.9993, 0.5527], ["Ga", 0.6663, 0.1674, 0.5529], ["Ga", 0.8323, 0.4983, 0.5536], ["Ga", 0.9997, 0.8325, 0.5528], ["Ga", 0.0007, 0.3321, 0.5529], ["N", 0.0, 0.5, 0.5387], ["N", 0.1667, 0.8333, 0.5387], ["N", 0.0, 0.0, 0.5387], ["N", 0.1667, 0.3333, 0.5387], ["N", 0.3333, 0.6667, 0.5387], ["N", 0.3333, 0.1667, 0.5387], ["N", 0.5, 0.5, 0.5387], ["N", 0.6667, 0.8333, 0.5387], ["N", 0.5, 0.0, 0.5387], ["N", 0.6667, 0.3333, 0.5387], ["N", 0.8333, 0.6667, 0.5387], ["N", 0.8333, 0.1667, 0.5387], ["Ga", 0.0, 0.5, 0.4962], ["Ga", 0.1667, 0.8333, 0.4962], ["Ga", 0.0, 0.0, 0.4962], ["Ga", 0.1667, 0.3333, 0.4962], ["Ga", 0.3333, 0.6667, 0.4962], ["Ga", 0.3333, 0.1667, 0.4962], ["Ga", 0.5, 0.5, 0.4962], ["Ga", 0.6667, 0.8333, 0.4962], ["Ga", 0.5, 0.0, 0.4962], ["Ga", 0.6667, 0.3333, 0.4962], ["Ga", 0.8333, 0.6667, 0.4962], ["Ga", 0.8333, 0.1667, 0.4962], ["N", 0.1667, 0.6667, 0.4823], ["N", 0.3333, 1.0, 0.4823], ["N", 0.1667, 0.1667, 0.4823], ["N", 0.3333, 0.5, 0.4823], ["N", 0.5, 0.8333, 0.4823], ["N", 0.5, 0.3333, 0.4823], ["N", 0.6667, 0.6667, 0.4823], ["N", 0.8333, 1.0, 0.4823], ["N", 0.6667, 0.1667, 0.4823], ["N", 0.8333, 0.5, 0.4823], ["N", 0.0, 0.8333, 0.4823], ["N", 1.0, 0.3333, 0.4823], ["Ga", 0.1667, 0.6667, 0.4399], ["Ga", 0.3333, 1.0, 0.4399], ["Ga", 0.1667, 0.1667, 0.4399], ["Ga", 0.3333, 0.5, 0.4399], ["Ga", 0.5, 0.8333, 0.4399], ["Ga", 0.5, 0.3333, 0.4399], ["Ga", 0.6667, 0.6667, 0.4399], ["Ga", 0.8333, 1.0, 0.4399], ["Ga", 0.6667, 0.1667, 0.4399], ["Ga", 0.8333, 0.5, 0.4399], ["Ga", 0.0, 0.8333, 0.4399], ["Ga", 1.0, 0.3333, 0.4399], ["N", 0.0, 0.5, 0.426], ["N", 0.1667, 0.8333, 0.426], ["N", 0.0, 0.0, 0.426], ["N", 0.1667, 0.3333, 0.426], ["N", 0.3333, 0.6667, 0.426], ["N", 0.3333, 0.1667, 0.426], ["N", 0.5, 0.5, 0.426], ["N", 0.6667, 0.8333, 0.426], ["N", 0.5, 0.0, 0.426], ["N", 0.6667, 0.3333, 0.426], ["N", 0.8333, 0.6667, 0.426], ["N", 0.8333, 0.1667, 0.426], ["Ga", 0.0, 0.5, 0.3835], ["Ga", 0.1667, 0.8333, 0.3835], ["Ga", 0.0, 0.0, 0.3835], ["Ga", 0.1667, 0.3333, 0.3835], ["Ga", 0.3333, 0.6667, 0.3835], ["Ga", 0.3333, 0.1667, 0.3835], ["Ga", 0.5, 0.5, 0.3835], ["Ga", 0.6667, 0.8333, 0.3835], ["Ga", 0.5, 0.0, 0.3835], ["Ga", 0.6667, 0.3333, 0.3835], ["Ga", 0.8333, 0.6667, 0.3835], ["Ga", 0.8333, 0.1667, 0.3835], ["N", 0.1667, 0.6667, 0.3696], ["N", 0.3333, 1.0, 0.3696], ["N", 0.1667, 0.1667, 0.3696], ["N", 0.3333, 0.5, 0.3696], ["N", 0.5, 0.8333, 0.3696], ["N", 0.5, 0.3333, 0.3696], ["N", 0.6667, 0.6667, 0.3696], ["N", 0.8333, 1.0, 0.3696], ["N", 0.6667, 0.1667, 0.3696], ["N", 0.8333, 0.5, 0.3696], ["N", 0.0, 0.8333, 0.3696], ["N", 1.0, 0.3333, 0.3696], ["H", 0.3333, 1.0, 0.3475], ["H", 0.1667, 0.1667, 0.3475], ["H", 0.3333, 0.5, 0.3475], ["H", 0.5, 0.8333, 0.3475], ["H", 0.6667, 0.6667, 0.3475], ["H", 0.6667, 0.1667, 0.3475], ["H", 0.8333, 0.5, 0.3475], ["H", 0.0, 0.8333, 0.3475], ["H", 1.0, 0.3333, 0.3475], ["Ga", 0.0103, 0.5051, 0.9976], ["Ga", 0.1711, 0.8383, 0.9988], ["Ga", 0.0041, 0.0051, 0.001], ["Ga", 0.1705, 0.3348, 0.0015], ["Ga", 0.3363, 0.6651, 0.0005], ["Ga", 0.3414, 0.1748, 0.0001], ["Ga", 0.5049, 0.5049, 0.0002], ["Ga", 0.6616, 0.8288, 0.0001], ["Ga", 0.5051, 0.0016, 0.0024], ["Ga", 0.6714, 0.3355, 0.9987], ["Ga", 0.8388, 0.6683, 0.9992], ["Ga", 0.8391, 0.1673, 0.9998], ["N", 0.172, 0.6719, 0.0135], ["N", 0.3373, 0.0052, 0.0136], ["N", 0.1722, 0.1693, 0.0145], ["N", 0.3372, 0.5004, 0.0146], ["N", 0.4993, 0.8314, 0.0152], ["N", 0.5079, 0.3391, 0.0139], ["N", 0.6722, 0.6674, 0.0143], ["N", 0.8317, 0.9976, 0.0137], ["N", 0.6738, 0.1714, 0.0137], ["N", 0.84, 0.5008, 0.0121], ["N", 0.0047, 0.8371, 0.0136], ["N", 0.0026, 0.3363, 0.0138], ["Ga", 0.1672, 0.6674, 0.0559], ["Ga", 0.3331, 0.0004, 0.0562], ["Ga", 0.1676, 0.167, 0.0566], ["Ga", 0.3342, 0.5002, 0.0567], ["Ga", 0.4998, 0.8325, 0.0569], ["Ga", 0.5014, 0.3343, 0.0562], ["Ga", 0.6677, 0.6667, 0.0563], ["Ga", 0.8326, 0.9994, 0.0562], ["Ga", 0.6683, 0.1681, 0.0562], ["Ga", 0.8346, 0.5, 0.0553], ["Ga", 0.0007, 0.8336, 0.056], ["Ga", 0.0, 0.3342, 0.0561], ["N", 0.0, 0.5, 0.0703], ["N", 0.1667, 0.8333, 0.0703], ["N", 0.0, 0.0, 0.0703], ["N", 0.1667, 0.3333, 0.0703], ["N", 0.3333, 0.6667, 0.0703], ["N", 0.3333, 0.1667, 0.0703], ["N", 0.5, 0.5, 0.0703], ["N", 0.6667, 0.8333, 0.0703], ["N", 0.5, 0.0, 0.0703], ["N", 0.6667, 0.3333, 0.0703], ["N", 0.8333, 0.6667, 0.0703], ["N", 0.8333, 0.1667, 0.0703], ["Ga", 0.0, 0.5, 0.1127], ["Ga", 0.1667, 0.8333, 0.1127], ["Ga", 0.0, 0.0, 0.1127], ["Ga", 0.1667, 0.3333, 0.1127], ["Ga", 0.3333, 0.6667, 0.1127], ["Ga", 0.3333, 0.1667, 0.1127], ["Ga", 0.5, 0.5, 0.1127], ["Ga", 0.6667, 0.8333, 0.1127], ["Ga", 0.5, 0.0, 0.1127], ["Ga", 0.6667, 0.3333, 0.1127], ["Ga", 0.8333, 0.6667, 0.1127], ["Ga", 0.8333, 0.1667, 0.1127], ["N", 0.1667, 0.6667, 0.1266], ["N", 0.3333, 1.0, 0.1266], ["N", 0.1667, 0.1667, 0.1266], ["N", 0.3333, 0.5, 0.1266], ["N", 0.5, 0.8333, 0.1266], ["N", 0.5, 0.3333, 0.1266], ["N", 0.6667, 0.6667, 0.1266], ["N", 0.8333, 1.0, 0.1266], ["N", 0.6667, 0.1667, 0.1266], ["N", 0.8333, 0.5, 0.1266], ["N", 0.0, 0.8333, 0.1266], ["N", 1.0, 0.3333, 0.1266], ["Ga", 0.1667, 0.6667, 0.1691], ["Ga", 0.3333, 1.0, 0.1691], ["Ga", 0.1667, 0.1667, 0.1691], ["Ga", 0.3333, 0.5, 0.1691], ["Ga", 0.5, 0.8333, 0.1691], ["Ga", 0.5, 0.3333, 0.1691], ["Ga", 0.6667, 0.6667, 0.1691], ["Ga", 0.8333, 1.0, 0.1691], ["Ga", 0.6667, 0.1667, 0.1691], ["Ga", 0.8333, 0.5, 0.1691], ["Ga", 0.0, 0.8333, 0.1691], ["Ga", 1.0, 0.3333, 0.1691], ["N", 0.0, 0.5, 0.183], ["N", 0.1667, 0.8333, 0.183], ["N", 0.0, 0.0, 0.183], ["N", 0.1667, 0.3333, 0.183], ["N", 0.3333, 0.6667, 0.183], ["N", 0.3333, 0.1667, 0.183], ["N", 0.5, 0.5, 0.183], ["N", 0.6667, 0.8333, 0.183], ["N", 0.5, 0.0, 0.183], ["N", 0.6667, 0.3333, 0.183], ["N", 0.8333, 0.6667, 0.183], ["N", 0.8333, 0.1667, 0.183], ["Ga", 0.0, 0.5, 0.2255], ["Ga", 0.1667, 0.8333, 0.2255], ["Ga", 0.0, 0.0, 0.2255], ["Ga", 0.1667, 0.3333, 0.2255], ["Ga", 0.3333, 0.6667, 0.2255], ["Ga", 0.3333, 0.1667, 0.2255], ["Ga", 0.5, 0.5, 0.2255], ["Ga", 0.6667, 0.8333, 0.2255], ["Ga", 0.5, 0.0, 0.2255], ["Ga", 0.6667, 0.3333, 0.2255], ["Ga", 0.8333, 0.6667, 0.2255], ["Ga", 0.8333, 0.1667, 0.2255], ["N", 0.1667, 0.6667, 0.2394], ["N", 0.3333, 1.0, 0.2394], ["N", 0.1667, 0.1667, 0.2394], ["N", 0.3333, 0.5, 0.2394], ["N", 0.5, 0.8333, 0.2394], ["N", 0.5, 0.3333, 0.2394], ["N", 0.6667, 0.6667, 0.2394], ["N", 0.8333, 1.0, 0.2394], ["N", 0.6667, 0.1667, 0.2394], ["N", 0.8333, 0.5, 0.2394], ["N", 0.0, 0.8333, 0.2394], ["N", 1.0, 0.3333, 0.2394], ["H", 0.3333, 1.0, 0.2615], ["H", 0.1667, 0.1667, 0.2615], ["H", 0.3333, 0.5, 0.2615], ["H", 0.5, 0.8333, 0.2615], ["H", 0.6667, 0.6667, 0.2615], ["H", 0.6667, 0.1667, 0.2615], ["H", 0.8333, 0.5, 0.2615], ["H", 0.0, 0.8333, 0.2615], ["H", 1.0, 0.3333, 0.2615], ["O", 0.1849, 0.8535, 0.9583], ["O", 0.1623, 0.6317, 0.7891], ["O", 0.6806, 0.3092, 0.7755], ["Ho", 0.3861, 0.8166, 0.7932], ["Al", 0.6555, 0.7567, 0.8323], ["Ho", 0.6729, 0.0624, 0.8431], ["O", 0.9401, 0.3426, 0.7486], ["O", 0.2692, 0.7595, 0.8385], ["Ho", 0.6582, 0.1698, 0.6753], ["O", 0.2838, 0.3818, 0.7414], ["O", 0.3142, 0.5137, 0.9146], ["O", 0.9537, 0.6243, 0.8258], ["Al", 0.4615, 0.4805, 0.7345], ["Al", 0.067, 0.3201, 0.8304], ["O", 0.4846, 0.8697, 0.6975], ["O", 0.6225, 0.3449, 0.8414], ["O", 0.5993, 0.2979, 0.6508], ["Ho", 0.2444, 0.9062, 0.869], ["Ho", 0.9964, 0.0088, 0.8757], ["O", 0.5043, 0.5022, 0.9594], ["O", 0.8418, 0.6782, 0.7734], ["O", 0.0985, 0.1565, 0.914], ["O", 0.6404, 0.6712, 0.9114], ["O", 0.356, 0.2456, 0.7947], ["Ho", 0.1306, 0.9606, 0.6737], ["O", 0.1303, 0.7945, 0.7087], ["O", 0.0571, 0.5358, 0.958], ["Al", 0.0128, 0.2012, 0.9409], ["Al", 0.9434, 0.3291, 0.7102], ["Al", 0.5067, 0.7877, 0.7273], ["O", 0.519, 0.5133, 0.6496], ["O", 0.812, 0.1558, 0.6482], ["O", 0.4947, 0.7818, 0.9095], ["Ho", 0.2047, 0.0432, 0.932], ["O", 0.1533, 0.3363, 0.9619], ["O", 0.8514, 0.1651, 0.959], ["Ho", 0.3621, 0.8382, 0.9361], ["Ho", 0.353, 0.9516, 0.7253], ["Al", 0.48, 0.8213, 0.6612], ["O", 0.8354, 0.647, 0.6502], ["O", 0.6482, 0.3225, 0.9574], ["O", 0.0085, 0.0316, 0.9611], ["Ho", 0.8317, 0.8449, 0.9391], ["Ho", 0.672, 0.7373, 0.7713], ["Al", 0.5136, 0.358, 0.9451], ["O", 0.3501, 0.9872, 0.7712], ["O", 0.2015, 0.7215, 0.9003], ["O", 0.3946, 0.4973, 0.8563], ["O", 0.7694, 0.7835, 0.8642], ["O", 0.5838, 0.1494, 0.7229], ["O", 0.8279, 0.3792, 0.6956], ["O", 0.861, 0.682, 0.9596], ["O", 0.4986, 0.9776, 0.6475], ["Ho", 0.2749, 0.3242, 0.8878], ["Ho", 0.8435, 0.0072, 0.6744], ["O", 0.5035, 0.6988, 0.8028], ["O", 0.6342, 0.7893, 0.9611], ["Ho", 0.7537, 0.4918, 0.8051], ["O", 0.0261, 0.3522, 0.9163], ["O", 0.8021, 0.9729, 0.9036], ["O", 0.1715, 0.3774, 0.7987], ["O", 0.1333, 0.7975, 0.6489], ["Ho", 0.4022, 0.311, 0.6689], ["Ho", 0.9142, 0.3732, 0.8792], ["O", 0.8426, 0.146, 0.7078], ["Ho", 0.6843, 0.5543, 0.8761], ["Ho", 0.5082, 0.2025, 0.8792], ["Ho", 0.9797, 0.6091, 0.6771], ["Al", 0.1838, 0.4885, 0.664], ["O", 0.5261, 0.9947, 0.9635], ["O", 0.3612, 0.2095, 0.96], ["O", 0.5116, 0.3722, 0.9065], ["O", 0.5527, 0.503, 0.7669], ["O", 0.1163, 0.4617, 0.7003], ["Ho", 0.6864, 0.6452, 0.6806], ["Ho", 0.9714, 0.8409, 0.8077], ["Ho", 0.1641, 0.489, 0.7571], ["O", 0.7901, 0.8745, 0.8086], ["O", 0.9017, 0.8745, 0.6991], ["O", 0.0195, 0.8645, 0.9093], ["Ho", 0.0012, 0.6638, 0.928], ["O", 0.575, 0.8322, 0.8556], ["O", 0.3332, 0.6569, 0.6511], ["O", 0.3545, 0.7328, 0.7475], ["O", 0.5251, 0.4101, 0.7082], ["O", 0.852, 0.5225, 0.894], ["O", 0.276, 0.121, 0.8843], ["O", 0.6067, 0.036, 0.7979], ["O", 0.1055, 0.4857, 0.8485], ["Ho", 0.9686, 0.7957, 0.7348], ["O", 0.4158, 0.0259, 0.9117], ["O", 0.454, 0.045, 0.8449], ["O", 0.6519, 0.903, 0.748], ["O", 0.0421, 0.493, 0.6471], ["O", 0.7024, 0.188, 0.8876], ["Al", 0.1747, 0.4825, 0.9407], ["O", 0.5428, 0.6535, 0.7202], ["Ho", 0.23, 0.1613, 0.7567], ["Ho", 0.7282, 0.1298, 0.7557], ["Al", 0.1087, 0.6179, 0.8251], ["Ho", 0.4896, 0.1604, 0.8025], ["O", 0.2109, 0.3538, 0.651], ["Al", 0.4939, 0.643, 0.9374], ["Ho", 0.672, 0.1492, 0.9356], ["O", 0.2689, 0.0938, 0.7126], ["O", 0.0004, 0.0143, 0.647], ["O", 0.3395, 0.6416, 0.9599], ["O", 0.6443, 0.8227, 0.6533], ["O", 0.0901, 0.9261, 0.8452], ["O", 0.0514, 0.9662, 0.7679], ["Al", 0.6563, 0.82, 0.89], ["Ho", 0.4058, 0.4547, 0.8096], ["O", 0.8822, 0.2398, 0.8362], ["Ho", 0.6931, 0.3941, 0.7309], ["Ho", 0.3382, 0.652, 0.8731], ["O", 0.2959, 0.1192, 0.6467], ["O", 0.6458, 0.5909, 0.8256], ["O", 0.8175, 0.6029, 0.7115], ["O", 0.1092, 0.2247, 0.8545]]}, "structure_after_r2scan": {"lattice_angstrom": [[9.567, 5.524, 0.0], [-9.567, 5.524, 0.0], [0.0, 0.0, 46.073]], "sites_fractional": [["Ga", 0.0011, 0.4937, 0.6087], ["Ga", 0.1614, 0.826, 0.61], ["Ga", 0.9977, 0.9995, 0.608], ["Ga", 0.1697, 0.329, 0.6108], ["Ga", 0.3279, 0.6609, 0.6084], ["Ga", 0.325, 0.1551, 0.6077], ["Ga", 0.5007, 0.5023, 0.6102], ["Ga", 0.6644, 0.8296, 0.6098], ["Ga", 0.4972, 0.9987, 0.608], ["Ga", 0.6542, 0.3281, 0.6119], ["Ga", 0.8345, 0.6633, 0.6108], ["Ga", 0.829, 0.1655, 0.6087], ["N", 0.1646, 0.663, 0.5946], ["N", 0.3284, 0.9913, 0.5946], ["N", 0.1639, 0.1648, 0.5944], ["N", 0.3332, 0.4984, 0.5954], ["N", 0.4975, 0.8281, 0.5958], ["N", 0.4922, 0.3305, 0.5958], ["N", 0.6688, 0.6663, 0.5961], ["N", 0.8274, 0.9961, 0.5954], ["N", 0.6624, 0.1675, 0.5952], ["N", 0.8295, 0.4925, 0.5972], ["N", 0.9969, 0.8307, 0.5953], ["N", 0.0015, 0.3275, 0.5955], ["Ga", 0.1666, 0.6668, 0.5525], ["Ga", 0.3323, 0.9985, 0.5525], ["Ga", 0.1664, 0.1673, 0.5525], ["Ga", 0.3333, 0.4994, 0.553], ["Ga", 0.4998, 0.8325, 0.5529], ["Ga", 0.4994, 0.3332, 0.5532], ["Ga", 0.6673, 0.6668, 0.5533], ["Ga", 0.8324, 0.9994, 0.5529], ["Ga", 0.6663, 0.1677, 0.5529], ["Ga", 0.8323, 0.4985, 0.5538], ["Ga", 0.9995, 0.8327, 0.553], ["Ga", 0.0008, 0.3325, 0.5531], ["N", 0.0, 0.5, 0.5387], ["N", 0.1667, 0.8333, 0.5387], ["N", 0.0, 0.0, 0.5387], ["N", 0.1667, 0.3333, 0.5387], ["N", 0.3333, 0.6667, 0.5387], ["N", 0.3333, 0.1667, 0.5387], ["N", 0.5, 0.5, 0.5387], ["N", 0.6667, 0.8333, 0.5387], ["N", 0.5, 0.0, 0.5387], ["N", 0.6667, 0.3333, 0.5387], ["N", 0.8333, 0.6667, 0.5387], ["N", 0.8333, 0.1667, 0.5387], ["Ga", 0.0, 0.5, 0.4962], ["Ga", 0.1667, 0.8333, 0.4962], ["Ga", 0.0, 0.0, 0.4962], ["Ga", 0.1667, 0.3333, 0.4962], ["Ga", 0.3333, 0.6667, 0.4962], ["Ga", 0.3333, 0.1667, 0.4962], ["Ga", 0.5, 0.5, 0.4962], ["Ga", 0.6667, 0.8333, 0.4962], ["Ga", 0.5, 0.0, 0.4962], ["Ga", 0.6667, 0.3333, 0.4962], ["Ga", 0.8333, 0.6667, 0.4962], ["Ga", 0.8333, 0.1667, 0.4962], ["N", 0.1667, 0.6667, 0.4823], ["N", 0.3333, 1.0, 0.4823], ["N", 0.1667, 0.1667, 0.4823], ["N", 0.3333, 0.5, 0.4823], ["N", 0.5, 0.8333, 0.4823], ["N", 0.5, 0.3333, 0.4823], ["N", 0.6667, 0.6667, 0.4823], ["N", 0.8333, 1.0, 0.4823], ["N", 0.6667, 0.1667, 0.4823], ["N", 0.8333, 0.5, 0.4823], ["N", 0.0, 0.8333, 0.4823], ["N", 1.0, 0.3333, 0.4823], ["Ga", 0.1667, 0.6667, 0.4399], ["Ga", 0.3333, 1.0, 0.4399], ["Ga", 0.1667, 0.1667, 0.4399], ["Ga", 0.3333, 0.5, 0.4399], ["Ga", 0.5, 0.8333, 0.4399], ["Ga", 0.5, 0.3333, 0.4399], ["Ga", 0.6667, 0.6667, 0.4399], ["Ga", 0.8333, 1.0, 0.4399], ["Ga", 0.6667, 0.1667, 0.4399], ["Ga", 0.8333, 0.5, 0.4399], ["Ga", 0.0, 0.8333, 0.4399], ["Ga", 1.0, 0.3333, 0.4399], ["N", 0.0, 0.5, 0.426], ["N", 0.1667, 0.8333, 0.426], ["N", 0.0, 0.0, 0.426], ["N", 0.1667, 0.3333, 0.426], ["N", 0.3333, 0.6667, 0.426], ["N", 0.3333, 0.1667, 0.426], ["N", 0.5, 0.5, 0.426], ["N", 0.6667, 0.8333, 0.426], ["N", 0.5, 0.0, 0.426], ["N", 0.6667, 0.3333, 0.426], ["N", 0.8333, 0.6667, 0.426], ["N", 0.8333, 0.1667, 0.426], ["Ga", 0.0, 0.5, 0.3835], ["Ga", 0.1667, 0.8333, 0.3835], ["Ga", 0.0, 0.0, 0.3835], ["Ga", 0.1667, 0.3333, 0.3835], ["Ga", 0.3333, 0.6667, 0.3835], ["Ga", 0.3333, 0.1667, 0.3835], ["Ga", 0.5, 0.5, 0.3835], ["Ga", 0.6667, 0.8333, 0.3835], ["Ga", 0.5, 0.0, 0.3835], ["Ga", 0.6667, 0.3333, 0.3835], ["Ga", 0.8333, 0.6667, 0.3835], ["Ga", 0.8333, 0.1667, 0.3835], ["N", 0.1667, 0.6667, 0.3696], ["N", 0.3333, 1.0, 0.3696], ["N", 0.1667, 0.1667, 0.3696], ["N", 0.3333, 0.5, 0.3696], ["N", 0.5, 0.8333, 0.3696], ["N", 0.5, 0.3333, 0.3696], ["N", 0.6667, 0.6667, 0.3696], ["N", 0.8333, 1.0, 0.3696], ["N", 0.6667, 0.1667, 0.3696], ["N", 0.8333, 0.5, 0.3696], ["N", 0.0, 0.8333, 0.3696], ["N", 1.0, 0.3333, 0.3696], ["H", 0.3333, 1.0, 0.3475], ["H", 0.1667, 0.1667, 0.3475], ["H", 0.3333, 0.5, 0.3475], ["H", 0.5, 0.8333, 0.3475], ["H", 0.6667, 0.6667, 0.3475], ["H", 0.6667, 0.1667, 0.3475], ["H", 0.8333, 0.5, 0.3475], ["H", 0.0, 0.8333, 0.3475], ["H", 1.0, 0.3333, 0.3475], ["Ga", 0.0078, 0.5061, 0.9974], ["Ga", 0.1687, 0.839, 0.9983], ["Ga", 0.0015, 0.0052, 0.0005], ["Ga", 0.1682, 0.3355, 0.001], ["Ga", 0.3339, 0.6658, 0.0001], ["Ga", 0.3387, 0.1748, 0.9995], ["Ga", 0.5024, 0.5055, 0.9999], ["Ga", 0.6595, 0.8293, 0.9999], ["Ga", 0.5029, 0.002, 0.0013], ["Ga", 0.6685, 0.3363, 0.9984], ["Ga", 0.8368, 0.6694, 0.9988], ["Ga", 0.8371, 0.1678, 0.0], ["N", 0.1701, 0.6727, 0.0132], ["N", 0.3358, 0.0059, 0.0131], ["N", 0.1702, 0.17, 0.014], ["N", 0.335, 0.5012, 0.0143], ["N", 0.4974, 0.8325, 0.0147], ["N", 0.5052, 0.3394, 0.0136], ["N", 0.67, 0.6676, 0.014], ["N", 0.8298, 0.998, 0.0136], ["N", 0.6711, 0.1717, 0.0132], ["N", 0.8377, 0.5015, 0.0118], ["N", 0.0029, 0.8377, 0.0134], ["N", 0.001, 0.3374, 0.0138], ["Ga", 0.167, 0.6676, 0.0557], ["Ga", 0.333, 0.0005, 0.0558], ["Ga", 0.1674, 0.1671, 0.0564], ["Ga", 0.3338, 0.5002, 0.0565], ["Ga", 0.4996, 0.8327, 0.0566], ["Ga", 0.501, 0.3343, 0.056], ["Ga", 0.6675, 0.6667, 0.0561], ["Ga", 0.8324, 0.9993, 0.0561], ["Ga", 0.6677, 0.168, 0.056], ["Ga", 0.8343, 0.5001, 0.0552], ["Ga", 0.0005, 0.8337, 0.0558], ["Ga", 0.9999, 0.3345, 0.0561], ["N", 0.0, 0.5, 0.0703], ["N", 0.1667, 0.8333, 0.0703], ["N", 0.0, 0.0, 0.0703], ["N", 0.1667, 0.3333, 0.0703], ["N", 0.3333, 0.6667, 0.0703], ["N", 0.3333, 0.1667, 0.0703], ["N", 0.5, 0.5, 0.0703], ["N", 0.6667, 0.8333, 0.0703], ["N", 0.5, 0.0, 0.0703], ["N", 0.6667, 0.3333, 0.0703], ["N", 0.8333, 0.6667, 0.0703], ["N", 0.8333, 0.1667, 0.0703], ["Ga", 0.0, 0.5, 0.1127], ["Ga", 0.1667, 0.8333, 0.1127], ["Ga", 0.0, 0.0, 0.1127], ["Ga", 0.1667, 0.3333, 0.1127], ["Ga", 0.3333, 0.6667, 0.1127], ["Ga", 0.3333, 0.1667, 0.1127], ["Ga", 0.5, 0.5, 0.1127], ["Ga", 0.6667, 0.8333, 0.1127], ["Ga", 0.5, 0.0, 0.1127], ["Ga", 0.6667, 0.3333, 0.1127], ["Ga", 0.8333, 0.6667, 0.1127], ["Ga", 0.8333, 0.1667, 0.1127], ["N", 0.1667, 0.6667, 0.1266], ["N", 0.3333, 1.0, 0.1266], ["N", 0.1667, 0.1667, 0.1266], ["N", 0.3333, 0.5, 0.1266], ["N", 0.5, 0.8333, 0.1266], ["N", 0.5, 0.3333, 0.1266], ["N", 0.6667, 0.6667, 0.1266], ["N", 0.8333, 1.0, 0.1266], ["N", 0.6667, 0.1667, 0.1266], ["N", 0.8333, 0.5, 0.1266], ["N", 0.0, 0.8333, 0.1266], ["N", 1.0, 0.3333, 0.1266], ["Ga", 0.1667, 0.6667, 0.1691], ["Ga", 0.3333, 1.0, 0.1691], ["Ga", 0.1667, 0.1667, 0.1691], ["Ga", 0.3333, 0.5, 0.1691], ["Ga", 0.5, 0.8333, 0.1691], ["Ga", 0.5, 0.3333, 0.1691], ["Ga", 0.6667, 0.6667, 0.1691], ["Ga", 0.8333, 1.0, 0.1691], ["Ga", 0.6667, 0.1667, 0.1691], ["Ga", 0.8333, 0.5, 0.1691], ["Ga", 0.0, 0.8333, 0.1691], ["Ga", 1.0, 0.3333, 0.1691], ["N", 0.0, 0.5, 0.183], ["N", 0.1667, 0.8333, 0.183], ["N", 0.0, 0.0, 0.183], ["N", 0.1667, 0.3333, 0.183], ["N", 0.3333, 0.6667, 0.183], ["N", 0.3333, 0.1667, 0.183], ["N", 0.5, 0.5, 0.183], ["N", 0.6667, 0.8333, 0.183], ["N", 0.5, 0.0, 0.183], ["N", 0.6667, 0.3333, 0.183], ["N", 0.8333, 0.6667, 0.183], ["N", 0.8333, 0.1667, 0.183], ["Ga", 0.0, 0.5, 0.2255], ["Ga", 0.1667, 0.8333, 0.2255], ["Ga", 0.0, 0.0, 0.2255], ["Ga", 0.1667, 0.3333, 0.2255], ["Ga", 0.3333, 0.6667, 0.2255], ["Ga", 0.3333, 0.1667, 0.2255], ["Ga", 0.5, 0.5, 0.2255], ["Ga", 0.6667, 0.8333, 0.2255], ["Ga", 0.5, 0.0, 0.2255], ["Ga", 0.6667, 0.3333, 0.2255], ["Ga", 0.8333, 0.6667, 0.2255], ["Ga", 0.8333, 0.1667, 0.2255], ["N", 0.1667, 0.6667, 0.2394], ["N", 0.3333, 1.0, 0.2394], ["N", 0.1667, 0.1667, 0.2394], ["N", 0.3333, 0.5, 0.2394], ["N", 0.5, 0.8333, 0.2394], ["N", 0.5, 0.3333, 0.2394], ["N", 0.6667, 0.6667, 0.2394], ["N", 0.8333, 1.0, 0.2394], ["N", 0.6667, 0.1667, 0.2394], ["N", 0.8333, 0.5, 0.2394], ["N", 0.0, 0.8333, 0.2394], ["N", 1.0, 0.3333, 0.2394], ["H", 0.3333, 1.0, 0.2615], ["H", 0.1667, 0.1667, 0.2615], ["H", 0.3333, 0.5, 0.2615], ["H", 0.5, 0.8333, 0.2615], ["H", 0.6667, 0.6667, 0.2615], ["H", 0.6667, 0.1667, 0.2615], ["H", 0.8333, 0.5, 0.2615], ["H", 0.0, 0.8333, 0.2615], ["H", 1.0, 0.3333, 0.2615], ["O", 0.1791, 0.8547, 0.9578], ["O", 0.159, 0.633, 0.7887], ["O", 0.6751, 0.3128, 0.7752], ["Ho", 0.3804, 0.8199, 0.7936], ["Al", 0.6465, 0.7567, 0.8326], ["Ho", 0.6598, 0.0609, 0.8438], ["O", 0.9341, 0.3425, 0.7485], ["O", 0.258, 0.7604, 0.8381], ["Ho", 0.6597, 0.1709, 0.6756], ["O", 0.2859, 0.3828, 0.746], ["O", 0.3003, 0.5123, 0.9136], ["O", 0.9425, 0.6274, 0.823], ["Al", 0.4612, 0.4808, 0.7367], ["Al", 0.0523, 0.3201, 0.8315], ["O", 0.4858, 0.8727, 0.6974], ["O", 0.6145, 0.3443, 0.8409], ["O", 0.5978, 0.2968, 0.6512], ["Ho", 0.2351, 0.9067, 0.8687], ["Ho", 0.9875, 0.0082, 0.8758], ["O", 0.4972, 0.5018, 0.959], ["O", 0.8341, 0.6868, 0.773], ["O", 0.091, 0.1562, 0.9137], ["O", 0.6315, 0.6702, 0.9112], ["O", 0.352, 0.2484, 0.7969], ["Ho", 0.1299, 0.9642, 0.6737], ["O", 0.1246, 0.7992, 0.7086], ["O", 0.0495, 0.5372, 0.9576], ["Al", 0.0053, 0.2003, 0.9406], ["Al", 0.9419, 0.3303, 0.7101], ["Al", 0.5049, 0.7935, 0.7279], ["O", 0.5201, 0.5133, 0.6503], ["O", 0.8106, 0.1563, 0.6481], ["O", 0.4847, 0.7801, 0.9092], ["Ho", 0.1985, 0.0434, 0.9309], ["O", 0.1454, 0.3367, 0.9614], ["O", 0.8452, 0.1646, 0.9592], ["Ho", 0.3534, 0.8393, 0.9353], ["Ho", 0.3502, 0.9522, 0.7247], ["Al", 0.4801, 0.8238, 0.6612], ["O", 0.8339, 0.6494, 0.6509], ["O", 0.6425, 0.3226, 0.9569], ["O", 0.002, 0.03, 0.9606], ["Ho", 0.8254, 0.8455, 0.9386], ["Ho", 0.6645, 0.7418, 0.7714], ["Al", 0.5066, 0.358, 0.9444], ["O", 0.3475, 0.0102, 0.7692], ["O", 0.1922, 0.7221, 0.9001], ["O", 0.37, 0.4935, 0.855], ["O", 0.7604, 0.7842, 0.8644], ["O", 0.5846, 0.1522, 0.7225], ["O", 0.828, 0.3819, 0.695], ["O", 0.8556, 0.6842, 0.9591], ["O", 0.5, 0.9808, 0.6476], ["Ho", 0.2627, 0.3235, 0.887], ["Ho", 0.8388, 0.0069, 0.6744], ["O", 0.493, 0.7007, 0.802], ["O", 0.6299, 0.79, 0.9609], ["Ho", 0.7369, 0.4975, 0.8036], ["O", 0.0111, 0.3488, 0.9162], ["O", 0.793, 0.9731, 0.9036], ["O", 0.1563, 0.3768, 0.7999], ["O", 0.132, 0.8018, 0.6492], ["Ho", 0.4073, 0.3117, 0.6696], ["Ho", 0.9009, 0.372, 0.8792], ["O", 0.8397, 0.1476, 0.7072], ["Ho", 0.6779, 0.5551, 0.876], ["Ho", 0.4969, 0.2024, 0.8789], ["Ho", 0.9789, 0.614, 0.6775], ["Al", 0.1831, 0.4906, 0.6645], ["O", 0.5189, 0.998, 0.962], ["O", 0.3552, 0.2079, 0.9592], ["O", 0.5042, 0.3729, 0.9058], ["O", 0.5557, 0.5061, 0.7689], ["O", 0.1164, 0.4612, 0.7009], ["Ho", 0.6869, 0.6484, 0.6816], ["Ho", 0.9644, 0.8442, 0.807], ["Ho", 0.1542, 0.4805, 0.7588], ["O", 0.782, 0.8724, 0.8087], ["O", 0.8866, 0.8679, 0.699], ["O", 0.0107, 0.865, 0.9093], ["Ho", 0.9949, 0.6663, 0.9274], ["O", 0.5646, 0.8317, 0.8554], ["O", 0.3331, 0.6595, 0.6512], ["O", 0.3546, 0.7532, 0.7476], ["O", 0.5237, 0.4122, 0.7096], ["O", 0.8453, 0.5259, 0.8936], ["O", 0.2654, 0.1228, 0.8831], ["O", 0.596, 0.0363, 0.798], ["O", 0.0886, 0.4868, 0.8486], ["Ho", 0.9617, 0.7986, 0.7345], ["O", 0.3933, 0.0189, 0.9098], ["O", 0.445, 0.0458, 0.8447], ["O", 0.6512, 0.9096, 0.7482], ["O", 0.0423, 0.4979, 0.6477], ["O", 0.6888, 0.1877, 0.8879], ["Al", 0.1642, 0.4816, 0.9401], ["O", 0.5375, 0.6548, 0.7228], ["Ho", 0.2407, 0.1525, 0.7577], ["Ho", 0.7221, 0.1327, 0.756], ["Al", 0.0971, 0.6191, 0.8242], ["Ho", 0.4899, 0.1689, 0.8034], ["O", 0.212, 0.3574, 0.651], ["Al", 0.4871, 0.6445, 0.9373], ["Ho", 0.672, 0.1543, 0.9357], ["O", 0.2712, 0.0963, 0.7113], ["O", 0.9969, 0.0146, 0.6476], ["O", 0.3334, 0.6426, 0.9594], ["O", 0.6439, 0.8241, 0.6533], ["O", 0.0769, 0.9221, 0.8456], ["O", 0.0513, 0.9689, 0.7675], ["Al", 0.647, 0.8194, 0.8899], ["Ho", 0.3908, 0.4543, 0.809], ["O", 0.8671, 0.2386, 0.837], ["Ho", 0.6929, 0.3938, 0.7303], ["Ho", 0.3253, 0.6513, 0.873], ["O", 0.2936, 0.1218, 0.6469], ["O", 0.6285, 0.5878, 0.827], ["O", 0.8169, 0.6034, 0.7115], ["O", 0.0925, 0.2233, 0.8555]]}, "definitions": "The barrier for holes is the channel's valence edge less the insulator's, and that for electrons is the insulator's conduction edge less the channel's. By our own rule, the glass's valence edge passes over one filled level for every 20 anions, which in oxides usually puts it 0.2 to 0.7 eV under the highest, and with nitrogen can put it further. Its conduction edge passes over up to as many empty levels that are spread over fewer than ten atoms.", "run_times": ["r²SCAN and HSE06 on the channel's crystal in our DFT code (4 atoms): 11 s on 16 vCPUs (Intel Xeon).", "melt, quench and vibrations of the glass with PET-MAD, 6 runs (100 atoms): 816 to 1,020 s each on 4 vCPUs (Intel Xeon).", "r²SCAN relaxation of the glass in our DFT code, 6 runs (100 atoms): 86 to 405 s each on 16 vCPUs (AMD EPYC).", "levels of the glass in our DFT code, once with HSE06 and twice with dielectric-dependent PBE0, 6 runs (100 atoms): 172 to 600 s each on 16 vCPUs (AMD EPYC, Intel Xeon).", "melt and quench of the insulator on the channel with PET-MAD, 10 runs (287 atoms): 659 to 1,986 s each on 16 vCPUs (AMD EPYC, Intel Xeon).", "r²SCAN relaxation of the stack in our DFT code, 10 runs (377 atoms): 459 to 1,254 s each on 16 vCPUs (AMD EPYC, Intel Xeon)."]}